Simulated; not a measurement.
{"material": "amorphous Al₂Ti₂O₇ on monolayer WS₂", "family": "amorphous insulators on monolayer channels", "design": {"channel": "WS2", "host": "Ti", "guest": "Al", "share": 0.5, "nitrogen": 0}, "what": "one periodic stack of amorphous Al₂Ti₂O₇ and monolayer WS₂, with two interfaces", "formula": "Al22Ti22W12H8O81S24", "method": "A stack is periodic, with one perfect trigonal prismatic sheet of 12 formula units between the two faces of a film of the insulator. The film was melted and quenched alone by the learned potential PET-MAD, with every mass set to 25 u, and four hydrogens on each face, which extra anions balance (two H₂O in an oxide). Restraints kept it within 21 Å, the anions apart, and each hydrogen on an anion near its face. That potential, with D3's dispersion, laid the sheet on the film and set the stack's height. Then r²SCAN+rVV10 relaxed its atoms for up to about eight steps at Γ, and r²SCAN at one other k-point lined up the sheet and the film's middle by the potentials at their atoms. The insulator's edges are medians over 6 cells of the glass alone, which PET-MAD quenched and r²SCAN relaxed. They are from PBE0 with 1/ε∞ of exact exchange, in one snapshot of PET-MAD's zero-point and 300 K vibrations. The sheet is cut from the 2H crystal, as r²SCAN+rVV10 relaxes that. Its edges are the free sheet's in HSE06, each moved as spin–orbit coupling moves r²SCAN's. The code is our DFT code, but for the crystal, the spin–orbit shifts and the glass's ε∞, which are VASP's.", "check_against_measurements": {"summary": "This method failed its check, against 20 barriers for holes by photoemission on MoS₂ and WS₂ of one or more layers. A change of insulator was 1.31 eV off (root mean square), where 0.5 was allowed and predicting no change gives 1.28. The values were 1.0 eV off, and the worst, one each of TiO₂ and ZnO, 2.5 eV. Three changes of channel on silica were 0.95 eV off, against 0.57. Six conduction edges by internal photoemission were from 0.4 eV too low to 1.4 eV too high. These figures are from before hydrogen was tethered to the anions in the melt. The channel's gap, which the barrier for electrons subtracts, is unchecked, as are the density, the permittivity and the bonds.", "properties": {}}, "caveats": ["The barriers rest on the dipoles of the film's faces, which the potential and the assumed amount of hydrogen set, and the standard errors leave that out. The potential feels no long-range field, and nothing keeps a film unpolarised. So a stack's barriers are for the film's middle, between faces whose own can differ by 2 eV. An insulator that is grown on a sheet may meet it quite differently, and its screening of the sheet's gap isn't included.", "A stack has a gap if r²SCAN gives it over 0.3 eV at its one k-point. The others are averaged in, and the mean is unsound if they are the majority.", "By our own rule, a cell is partly crystallised if its cations' strongest Bragg peak is over half a perfect crystal's. Glassy ones have 0.15 to 0.4 of it, and some lie between.", "The hybrid's gaps of these glasses can miss those of real films by about 2 eV either way. Silica's is 9.9 eV against a measured 8.9 (Afanas'ev and Stesmans, 2000).", "The quick quench leaves defects in some films, such as molecules of water, or silicon with under four anions."], "against_photoemission": "This very pair wasn't compared. In the check's Al₂O₃ on monolayer WS₂, the barrier for holes is 0.32 eV above one group's measured value. This design may miss by another amount.", "this_stack": {"electron_barrier_ev": 0.936, "hole_barrier_ev": 2.535, "r2scan_gap_at_one_k_point_ev": 1.764}, "mean_of_all_stacks": {"electron_barrier_ev": 0.71, "hole_barrier_ev": 2.771, "percent_with_a_gap": 100.0}, "partly_crystallised": false, "strongest_bragg_peak_of_the_cations": 0.188, "closest_pair_across_without_hydrogen": {"atoms": "S–O", "angstrom": 3.05}, "hydrogens_on_no_anion": 0, "oxygens_with_two_or_more_hydrogens": 0, "quench_ps": 15.0, "structure_from_learned_potential": {"lattice_angstrom": [[10.97, 0.0, 0.0], [-5.485, 9.5, 0.0], [0.0, 0.0, 25.404]], "sites_fractional": [["W", 0.1464, 0.6521, 0.0559], ["S", 0.8137, 0.3186, 0.9945], ["S", 0.8128, 0.3177, 0.1174], ["W", 0.3127, 0.9847, 0.0556], ["S", 0.9796, 0.6518, 0.9944], ["S", 0.9798, 0.6522, 0.1175], ["W", 0.1468, 0.1517, 0.0559], ["S", 0.8126, 0.8184, 0.9945], ["S", 0.8132, 0.8196, 0.1175], ["W", 0.3126, 0.4852, 0.0566], ["S", 0.9801, 0.1522, 0.9945], ["S", 0.9804, 0.1524, 0.117], ["W", 0.4788, 0.8181, 0.0556], ["S", 0.1468, 0.4851, 0.9947], ["S", 0.1459, 0.4857, 0.1177], ["W", 0.4802, 0.3185, 0.056], ["S", 0.1459, 0.9852, 0.9943], ["S", 0.1465, 0.9856, 0.1173], ["W", 0.6469, 0.652, 0.0562], ["S", 0.3133, 0.3192, 0.9948], ["S", 0.3133, 0.3184, 0.1174], ["W", 0.8132, 0.985, 0.0559], ["S", 0.4791, 0.6507, 0.9955], ["S", 0.4805, 0.6533, 0.1176], ["W", 0.6465, 0.1518, 0.0557], ["S", 0.313, 0.8182, 0.9939], ["S", 0.3135, 0.8191, 0.1173], ["W", 0.8133, 0.4852, 0.056], ["S", 0.4801, 0.1517, 0.9942], ["S", 0.4797, 0.1512, 0.1171], ["W", 0.9796, 0.8184, 0.056], ["S", 0.6466, 0.4858, 0.9946], ["S", 0.6467, 0.4854, 0.1176], ["W", 0.9802, 0.3192, 0.0561], ["S", 0.6471, 0.9848, 0.9946], ["S", 0.6449, 0.9846, 0.1164], ["O", 0.6664, 0.0942, 0.7585], ["O", 0.7499, 0.1095, 0.665], ["O", 0.2672, 0.866, 0.6856], ["O", 0.9263, 0.4487, 0.5151], ["O", 0.9002, 0.2978, 0.4062], ["Ti", 0.2333, 0.253, 0.3071], ["Ti", 0.4142, 0.8367, 0.3469], ["Ti", 0.2847, 0.0712, 0.3785], ["Al", 0.4956, 0.8976, 0.5335], ["Ti", 0.7502, 0.1092, 0.8265], ["Ti", 0.4631, 0.4319, 0.5745], ["O", 0.9599, 0.382, 0.6915], ["O", 0.9344, 0.0759, 0.4216], ["Al", 0.7692, 0.2906, 0.5179], ["O", 0.653, 0.0186, 0.4419], ["O", 0.332, 0.7362, 0.8523], ["Ti", 0.8115, 0.1184, 0.5944], ["O", 0.5786, 0.8125, 0.6924], ["O", 0.1788, 0.2261, 0.2388], ["O", 0.9548, 0.5739, 0.6119], ["O", 0.7099, 0.2458, 0.5826], ["Ti", 0.5402, 0.4687, 0.4609], ["O", 0.5773, 0.5786, 0.5293], ["Al", 0.2187, 0.2034, 0.7183], ["Ti", 0.0867, 0.3664, 0.7466], ["Ti", 0.7718, 0.2586, 0.7162], ["Ti", 0.2747, 0.8949, 0.6154], ["Ti", 0.1148, 0.5846, 0.3674], ["Al", 0.2742, 0.6633, 0.5608], ["O", 0.7966, 0.5682, 0.8199], ["O", 0.7832, 0.8697, 0.4947], ["O", 0.3077, 0.2064, 0.4249], ["O", 0.7122, 0.4238, 0.3022], ["Ti", 0.1238, 0.8454, 0.7278], ["O", 0.9384, 0.7041, 0.7047], ["Al", 0.8041, 0.025, 0.4725], ["Al", 0.7559, 0.7135, 0.5156], ["O", 0.2349, 0.7279, 0.3244], ["O", 0.1664, 0.0789, 0.5341], ["Al", 0.5631, 0.3433, 0.3432], ["O", 0.8613, 0.1896, 0.5095], ["O", 0.4134, 0.9714, 0.4916], ["Ti", 0.0927, 0.0474, 0.5995], ["O", 0.6647, 0.9851, 0.5576], ["O", 0.7384, 0.595, 0.46], ["O", 0.6457, 0.5743, 0.7245], ["O", 0.5787, 0.7147, 0.8845], ["O", 0.5325, 0.9252, 0.2928], ["O", 0.1328, 0.0156, 0.7451], ["Al", 0.5599, 0.2149, 0.6154], ["O", 0.8662, 0.0154, 0.7282], ["O", 0.4697, 0.715, 0.3664], ["O", 0.87, 0.6934, 0.5571], ["O", 0.2506, 0.7198, 0.4276], ["O", 0.136, 0.7657, 0.7852], ["O", 0.6251, 0.2556, 0.4806], ["O", 0.1159, 0.2222, 0.7722], ["Al", 0.6921, 0.975, 0.7177], ["O", 0.3448, 0.4377, 0.3178], ["O", 0.8971, 0.2956, 0.7819], ["Al", 0.2407, 0.2152, 0.4888], ["O", 0.8156, 0.9543, 0.3188], ["O", 0.4169, 0.0002, 0.3814], ["O", 0.7826, 0.2021, 0.3058], ["O", 0.2117, 0.3685, 0.6943], ["O", 0.7804, 0.0376, 0.216], ["O", 0.4116, 0.725, 0.5092], ["Al", 0.2692, 0.4505, 0.6348], ["O", 0.9904, 0.3161, 0.5906], ["O", 0.3926, 0.2188, 0.3237], ["Ti", 0.9526, 0.9797, 0.3644], ["O", 0.0823, 0.2304, 0.3459], ["O", 0.183, 0.5288, 0.775], ["Ti", 0.6105, 0.6796, 0.6713], ["O", 0.1365, 0.0349, 0.3355], ["Ti", 0.5727, 0.3724, 0.7081], ["O", 0.4567, 0.5571, 0.6314], ["Al", 0.0366, 0.3506, 0.5212], ["O", 0.7356, 0.3945, 0.7506], ["O", 0.9358, 0.5588, 0.3809], ["O", 0.6354, 0.2602, 0.382], ["O", 0.2014, 0.5616, 0.621], ["O", 0.0143, 0.7055, 0.4723], ["O", 0.7683, 0.7404, 0.6382], ["O", 0.4047, 0.2863, 0.7328], ["O", 0.9242, 0.043, 0.5994], ["O", 0.0804, 0.875, 0.6219], ["O", 0.1993, 0.1519, 0.6515], ["O", 0.634, 0.876, 0.7981], ["Al", 0.2978, 0.5946, 0.4596], ["O", 0.012, 0.5302, 0.8511], ["Al", 0.8142, 0.6602, 0.758], ["Al", 0.0509, 0.2745, 0.4102], ["O", 0.1704, 0.7517, 0.548], ["O", 0.4257, 0.3269, 0.5098], ["Ti", 0.5534, 0.1017, 0.4381], ["O", 0.1864, 0.5196, 0.5157], ["O", 0.1777, 0.9357, 0.4285], ["O", 0.4169, 0.5296, 0.442], ["O", 0.5469, 0.3722, 0.6258], ["O", 0.5574, 0.4733, 0.3828], ["O", 0.3952, 0.0728, 0.6018], ["O", 0.2765, 0.3622, 0.5782], ["Ti", 0.8481, 0.4161, 0.8227], ["O", 0.8874, 0.0725, 0.8369], ["Ti", 0.9658, 0.0136, 0.7806], ["Al", 0.4407, 0.5436, 0.3701], ["Al", 0.5082, 0.8058, 0.8533], ["O", 0.5926, 0.9894, 0.8748], ["O", 0.1766, 0.476, 0.4043], ["Ti", 0.2142, 0.8331, 0.4711], ["Ti", 0.8224, 0.3394, 0.3542], ["O", 0.0196, 0.445, 0.3151], ["O", 0.6021, 0.2265, 0.6827], ["Al", 0.9136, 0.7112, 0.6287], ["Al", 0.014, 0.4603, 0.629], ["Al", 0.9789, 0.6236, 0.5374], ["O", 0.3948, 0.8295, 0.5939], ["Ti", 0.7243, 0.0267, 0.2838], ["O", 0.9, 0.8075, 0.3856], ["O", 0.8715, 0.8224, 0.7894], ["Al", 0.1763, 0.6499, 0.8198], ["O", 0.124, 0.2816, 0.4763], ["Al", 0.8945, 0.6683, 0.4201], ["O", 0.7488, 0.2623, 0.8622], ["H", 0.8785, 0.0759, 0.2072], ["H", 0.0487, 0.376, 0.3081], ["H", 0.7139, 0.4021, 0.2658], ["H", 0.2347, 0.2762, 0.2085], ["H", 0.5602, 0.0316, 0.8999], ["H", 0.5159, 0.6236, 0.8985], ["H", 0.6932, 0.834, 0.8034], ["H", 0.8369, 0.6395, 0.847]]}, "structure_after_r2scan": {"lattice_angstrom": [[10.97, 0.0, 0.0], [-5.485, 9.5, 0.0], [0.0, 0.0, 25.404]], "sites_fractional": [["W", 0.1233, 0.6196, 0.0523], ["S", 0.7902, 0.2859, 0.9909], ["S", 0.7901, 0.2863, 0.1144], ["W", 0.29, 0.9527, 0.0522], ["S", 0.9566, 0.6196, 0.9905], ["S", 0.9568, 0.6196, 0.1141], ["W", 0.1238, 0.1193, 0.052], ["S", 0.7902, 0.7864, 0.9907], ["S", 0.7902, 0.7862, 0.1144], ["W", 0.2894, 0.4526, 0.0525], ["S", 0.9563, 0.1194, 0.9906], ["S", 0.958, 0.1197, 0.1136], ["W", 0.4561, 0.786, 0.0524], ["S", 0.1231, 0.4528, 0.9905], ["S", 0.1232, 0.4531, 0.1143], ["W", 0.4573, 0.2864, 0.0521], ["S", 0.1233, 0.9525, 0.9903], ["S", 0.1237, 0.953, 0.114], ["W", 0.6237, 0.6197, 0.0525], ["S", 0.2904, 0.2865, 0.9904], ["S", 0.2905, 0.2861, 0.1137], ["W", 0.7898, 0.9525, 0.0526], ["S", 0.4558, 0.6187, 0.9912], ["S", 0.4564, 0.6194, 0.1143], ["W", 0.6236, 0.1193, 0.0527], ["S", 0.2898, 0.7861, 0.9904], ["S", 0.2897, 0.7863, 0.1141], ["W", 0.7902, 0.4528, 0.0524], ["S", 0.4574, 0.1193, 0.9905], ["S", 0.4567, 0.1195, 0.1141], ["W", 0.9567, 0.7863, 0.0524], ["S", 0.6239, 0.4534, 0.9905], ["S", 0.6236, 0.4528, 0.1141], ["W", 0.9568, 0.2865, 0.0525], ["S", 0.6235, 0.9522, 0.9912], ["S", 0.6222, 0.9517, 0.1142], ["O", 0.6764, 0.1061, 0.7626], ["O", 0.7558, 0.1169, 0.6688], ["O", 0.2729, 0.8775, 0.6866], ["O", 0.9305, 0.455, 0.5174], ["O", 0.9164, 0.3203, 0.4114], ["Ti", 0.2355, 0.2546, 0.3066], ["Ti", 0.4196, 0.8441, 0.3471], ["Ti", 0.2874, 0.0751, 0.3785], ["Al", 0.4992, 0.9054, 0.5357], ["Ti", 0.7699, 0.1338, 0.8294], ["Ti", 0.4706, 0.4391, 0.5754], ["O", 0.9654, 0.3898, 0.6927], ["O", 0.9345, 0.0846, 0.4207], ["Al", 0.7751, 0.2958, 0.5212], ["O", 0.6564, 0.0252, 0.4444], ["O", 0.3505, 0.75, 0.8485], ["Ti", 0.8165, 0.1249, 0.5982], ["O", 0.5901, 0.8259, 0.6901], ["O", 0.178, 0.2233, 0.2387], ["O", 0.9617, 0.5822, 0.6136], ["O", 0.7229, 0.2582, 0.587], ["Ti", 0.5467, 0.4821, 0.4615], ["O", 0.585, 0.5876, 0.5311], ["Al", 0.2266, 0.2133, 0.7196], ["Ti", 0.0947, 0.376, 0.747], ["Ti", 0.778, 0.265, 0.718], ["Ti", 0.2805, 0.9046, 0.6163], ["Ti", 0.1209, 0.5918, 0.3686], ["Al", 0.2776, 0.6695, 0.5623], ["O", 0.809, 0.5839, 0.8205], ["O", 0.7897, 0.8805, 0.4974], ["O", 0.3051, 0.2056, 0.4258], ["O", 0.7152, 0.4207, 0.3063], ["Ti", 0.1302, 0.8571, 0.7291], ["O", 0.9462, 0.7137, 0.7055], ["Al", 0.8103, 0.0339, 0.4733], ["Al", 0.7626, 0.7229, 0.5166], ["O", 0.2373, 0.7354, 0.3258], ["O", 0.173, 0.0858, 0.5347], ["Al", 0.5648, 0.3508, 0.3461], ["O", 0.8658, 0.1946, 0.5121], ["O", 0.4144, 0.9749, 0.4929], ["Ti", 0.0992, 0.0556, 0.6006], ["O", 0.6653, 0.995, 0.5621], ["O", 0.7442, 0.6088, 0.4592], ["O", 0.6524, 0.5844, 0.7254], ["O", 0.5973, 0.7239, 0.878], ["O", 0.5369, 0.925, 0.2928], ["O", 0.1421, 0.0281, 0.7467], ["Al", 0.5684, 0.2233, 0.6178], ["O", 0.8796, 0.0344, 0.7305], ["O", 0.4651, 0.7177, 0.3697], ["O", 0.872, 0.6974, 0.5587], ["O", 0.2458, 0.7197, 0.4301], ["O", 0.1466, 0.7796, 0.7863], ["O", 0.6266, 0.2542, 0.486], ["O", 0.1272, 0.2357, 0.7742], ["Al", 0.6985, 0.9789, 0.724], ["O", 0.3435, 0.4396, 0.3171], ["O", 0.9083, 0.3096, 0.7836], ["Al", 0.2468, 0.2239, 0.4902], ["O", 0.826, 0.9588, 0.3129], ["O", 0.4238, 0.0063, 0.382], ["O", 0.7839, 0.1958, 0.3177], ["O", 0.2149, 0.3721, 0.6937], ["O", 0.7853, 0.075, 0.216], ["O", 0.4162, 0.7336, 0.5108], ["Al", 0.2727, 0.4546, 0.6343], ["O", 0.9983, 0.3215, 0.5923], ["O", 0.3966, 0.2241, 0.325], ["Ti", 0.9574, 0.992, 0.3628], ["O", 0.0849, 0.2325, 0.3466], ["O", 0.1939, 0.5427, 0.7722], ["Ti", 0.6146, 0.687, 0.6716], ["O", 0.1405, 0.0403, 0.335], ["Ti", 0.5814, 0.3826, 0.7105], ["O", 0.4605, 0.5622, 0.6315], ["Al", 0.0415, 0.3563, 0.5224], ["O", 0.7451, 0.4059, 0.7519], ["O", 0.946, 0.5742, 0.3821], ["O", 0.6403, 0.2749, 0.3873], ["O", 0.2059, 0.5671, 0.6219], ["O", 0.0156, 0.715, 0.4748], ["O", 0.7738, 0.747, 0.6397], ["O", 0.4129, 0.2985, 0.7344], ["O", 0.9299, 0.049, 0.6017], ["O", 0.0854, 0.8825, 0.6219], ["O", 0.2072, 0.1568, 0.653], ["O", 0.6468, 0.8777, 0.7921], ["Al", 0.3029, 0.6043, 0.4615], ["O", 0.0284, 0.5449, 0.8502], ["Al", 0.8216, 0.6712, 0.7582], ["Al", 0.0578, 0.2825, 0.4105], ["O", 0.1737, 0.7572, 0.5492], ["O", 0.4331, 0.337, 0.5093], ["Ti", 0.5557, 0.1075, 0.4407], ["O", 0.1902, 0.5258, 0.5166], ["O", 0.1789, 0.9354, 0.4269], ["O", 0.4198, 0.5382, 0.4458], ["O", 0.5554, 0.3808, 0.627], ["O", 0.5484, 0.4768, 0.3843], ["O", 0.4045, 0.0822, 0.6022], ["O", 0.2826, 0.3667, 0.5779], ["Ti", 0.8621, 0.4341, 0.8236], ["O", 0.9001, 0.0871, 0.8395], ["Ti", 0.9768, 0.0277, 0.7828], ["Al", 0.4213, 0.5397, 0.3731], ["Al", 0.5264, 0.8163, 0.8487], ["O", 0.6057, 0.9992, 0.8709], ["O", 0.1952, 0.4838, 0.4015], ["Ti", 0.2153, 0.8392, 0.4727], ["Ti", 0.8266, 0.3464, 0.3586], ["O", 0.0167, 0.4493, 0.3164], ["O", 0.6069, 0.2337, 0.6854], ["Al", 0.9192, 0.7184, 0.6301], ["Al", 0.0183, 0.4658, 0.63], ["Al", 0.9821, 0.6294, 0.5391], ["O", 0.3971, 0.8351, 0.5957], ["Ti", 0.7293, 0.0338, 0.2838], ["O", 0.9071, 0.8215, 0.3859], ["O", 0.8801, 0.8348, 0.7884], ["Al", 0.1918, 0.664, 0.8182], ["O", 0.1282, 0.2878, 0.4768], ["Al", 0.9031, 0.6832, 0.4205], ["O", 0.7654, 0.2823, 0.8646], ["H", 0.8806, 0.1049, 0.2053], ["H", 0.0455, 0.3818, 0.3068], ["H", 0.7375, 0.4552, 0.2711], ["H", 0.2286, 0.2709, 0.2072], ["H", 0.5575, 0.0324, 0.8932], ["H", 0.5377, 0.6418, 0.8983], ["H", 0.7078, 0.8373, 0.7978], ["H", 0.8445, 0.6553, 0.8476]]}, "definitions": "The barrier for holes is the channel's valence edge less the insulator's, and that for electrons is the insulator's conduction edge less the channel's. By our own rule, the glass's valence edge passes over one filled level for every 20 anions, which in oxides usually puts it 0.2 to 0.7 eV under the highest, and with nitrogen can put it further. Its conduction edge passes over up to as many empty levels that are spread over fewer than ten atoms.", "run_times": ["r²SCAN and HSE06 on the channel in our DFT code, 2 runs (3 to 12 atoms): 22 to 28 s each on 16 vCPUs (AMD EPYC, Intel Xeon).", "melt, quench and vibrations of the glass with PET-MAD, 6 runs (110 atoms): 818 to 1,363 s each on 4 vCPUs (Intel Xeon).", "r²SCAN relaxation of the glass in our DFT code, 6 runs (110 atoms): 114 to 442 s each on 16 vCPUs (AMD EPYC, Intel Xeon).", "levels of the glass in our DFT code, once with HSE06 and twice with dielectric-dependent PBE0, 6 runs (110 atoms): 258 to 387 s each on 16 vCPUs (AMD EPYC, Intel Xeon).", "melt and quench of the film with PET-MAD, 16 runs (133 atoms): 1,042 to 1,941 s each on 4 vCPUs (Intel Xeon).", "relaxation of the sheet on the film with PET-MAD and D3, 16 runs (169 atoms): 486 to 918 s each on 4 vCPUs (AMD EPYC).", "r²SCAN+rVV10 relaxation of the stack in our DFT code, 16 runs (169 atoms): 56 to 456 s each on 16 vCPUs (AMD EPYC, Intel Xeon)."]}